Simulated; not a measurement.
{"material": "amorphous Ge₄₆Se₅₄", "family": "infrared chalcogenide glasses", "design": {"base": "Se", "second": "Ge", "second_percent": 46, "third": null, "third_percent": 0, "fourth": null, "fourth_percent": 0}, "nominal_atomic_percent": {"Ge": 46.0, "Se": 54.0}, "method": "A learned potential (a NEP) cooled 6 melts of about 100 atoms (starting temperature 1200 K) at 0.7 K/ps, under 0.3 GPa, and another, PET-MAD, annealed them. r²SCAN+rVV10 then relaxed each glass's atoms and volume at 0 K. The melts were cooled under a load, which was chosen to bring six trial glasses near their measured densities. So fast a quench leaves more disorder than a real glass has, and the composition may really crystallise or unmix. VASP then calculated the cells in r²SCAN+rVV10 at one k-point, without spin. A cell counts as relaxed if no force is over 0.15 eV/Å. A learned potential proposes how the ions follow a strain or a field, and directions in which it slides are pinned. That can leave one cell's modulus a fifth too high. The moduli are Voigt's averages, an upper bound. Neighbours are counted within 0.4 Å of the sum of their covalent radii but not across four-membered rings, and their means are over the atoms. The mean bond length averages each kind of bond's median. The formation energy is from the elements' crystals and molecules, whose runs had their own cutoff and k-meshes, with no correction. The electrons' responses are plain r²SCAN's. The spectrum is of independent electrons on a finer mesh, with the empty bands raised by HSE06's shift. Tauc's line is fitted where α is 100,000 to 400,000 per cm. The index is at 1550 nm, from that spectrum alone. The index leaves out the defects' absorption, below the Tauc gap or under 0.25 eV in r²SCAN. A nearly gapless cell's index can be a fifth from the others'.", "check_against_measurements": {"summary": "Against measurements on chalcogenide films and glasses, this method's mean error, and its root-mean-square error in a change, were: density 3% low and 4% (32 cases, and 1 with no value); Young's modulus 14% low and 20% (32 cases); index 7% high and 11% (18 cases); dielectric constant κ 4% high and 24% (8 cases, and 2 with no value); Tauc gap 22% low and 29% (27 cases). Over amorphous materials of all sorts, they were 1% high and 2% for 50 bond lengths, and 1% high and 13% for 53 coordination numbers. Between like materials the Tauc gap did no better than predicting no change. There were too few cases to judge dielectric constant κ. No formation energy or thermal conductivity was compared.", "properties": {"density": {"bar": "met", "least_change_taken_as_resolved": "10%"}, "Young's modulus": {"bar": "missed, with an error in a change of 20%, against a bar of 13% and 44% for predicting no change", "least_change_taken_as_resolved": "22%"}, "refractive index": {"bar": "missed, with an error in a change of 11%, against a bar of 3.5% and 22% for predicting no change", "least_change_taken_as_resolved": "13%"}, "mean bond length": {"bar": "missed, with an error in a change of 2.7% among films, against a bar of 2% and 22% for predicting no change", "least_change_taken_as_resolved": "4%"}, "mean coordination number": {"bar": "missed, with an error in a change of 13% (15% among films), against a bar of 10% and 69% for predicting no change", "least_change_taken_as_resolved": "17%"}}, "failed": {"Tauc gap, between like materials": "an error in a change of 29%, against a bar of 9% and 24% for predicting no change"}}, "remarks": ["Tauc's line is fitted to the cells' mean r²SCAN spectrum of independent electrons, raised by that much, where α is 100,000 to 400,000 cm⁻¹."], "density_g_per_cm3": {"mean": 4.666, "standard_error": 0.021, "cells": 6}, "youngs_modulus_gpa": {"mean": 26.624, "standard_error": 1.183, "cells": 6}, "refractive_index": {"mean": 3.216, "standard_error": 0.032, "cells": 4}, "static_dielectric_constant": {"mean": 17.777, "standard_error": 0.806, "cells": 4}, "tauc_gap_ev": {"mean": 0.988, "standard_error": 0.095, "cells": 4}, "mean_coordination": {"mean": 2.887, "standard_error": 0.011, "cells": 6}, "mean_bond_length_angstrom": {"mean": 2.462, "standard_error": 0.017, "cells": 6}, "formation_energy_ev_per_atom": {"mean": -0.146, "standard_error": 0.002, "cells": 6}, "reuss_lower_bound_on_youngs_modulus_gpa": 23.824, "neighbours": {"Ge": {"Ge": {"number": 0.746, "median_distance_angstrom": 2.542}, "Se": {"number": 2.764, "median_distance_angstrom": 2.451}}, "Se": {"Ge": {"number": 2.355, "median_distance_angstrom": 2.451}}}, "spectrum": {"note": "Near and below the gap it includes the defect states that so fast a quench leaves.", "photon_energy_ev": [0.5, 1.0, 1.5, 2.0, 2.5, 3.0, 3.5, 4.0], "epsilon_2": [0.0, 0.255, 2.684, 4.696, 6.539, 8.037, 9.396, 10.628]}, "notes_on_the_results": {"remarks": ["HSE06's highest filled and lowest empty levels at Γ, which may be a defect's, lie 1.04, 0.97, 1.37, 0.98 eV apart in the cells. It puts the six levels on each side of the gap 0.40 eV further apart, on average, than r²SCAN does.", "The cells' own indices are 3.239, 3.263, 3.118, 3.243, and those cells' mean density is 4.668 g/cm³."]}, "run_times": ["melt and quench on a learned NEP in LAMMPS, and an anneal on PET-MAD-S 1.6, 6 runs (100 atoms): 756 to 1,267 s each on 4 vCPUs (AMD EPYC, Intel Xeon).", "r²SCAN+rVV10 relaxation in VASP, 6 runs (100 atoms): 321 to 1,048 s each on 16 vCPUs (AMD EPYC, Intel Xeon).", "r²SCAN response to a field in VASP, 4 runs (100 atoms): 1,077 to 2,839 s each on 16 vCPUs (AMD EPYC, Intel Xeon).", "r²SCAN+rVV10 force constants in VASP, 4 runs (100 atoms): 495 to 800 s each on 16 vCPUs (AMD EPYC).", "r²SCAN+rVV10 elastic constants in VASP, 6 runs (100 atoms): 774 to 1,300 s each on 16 vCPUs (AMD EPYC, Intel Xeon).", "HSE06 levels in VASP, 4 runs (100 atoms): 120 to 231 s each on 16 vCPUs (AMD EPYC, Intel Xeon).", "r²SCAN optical spectrum in VASP, 4 runs (100 atoms): 420 to 1,286 s each on 16 vCPUs (AMD EPYC, Intel Xeon)."]}